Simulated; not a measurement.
{"formula": "BeSnAsP", "space_group": "I2_12_12_1", "property": "dielectric response", "method": {"name": "r²SCAN perturbation theory, at 0 K", "program": "dft", "known_error": "In our tests against measurements, in r²SCAN, electronic permittivities of main-group and closed-shell compounds were typically 4% too high (65 crystals), and static ones under 20 were 4% off (85, mostly measured at room temperature)."}, "notes": ["In our tests on crystals that have gaps under 1.5 eV and no Pb or Bi, the electronic permittivity was up to 40% off.", "The indices and the reflectance, at normal incidence, hold well below the gap and above the vibrations, and the polarisability is by Clausius and Mossotti's relation. A single permittivity is a mean over directions, and the single index and the reflectance follow from the mean electronic permittivity. The principal indices are listed lowest first, and the birefringence is their spread.", "Tensors have x along a and y in the plane of a and b, and a Born tensor is that of the atom at its site's listed position, with a row for each direction of the field.", "The listed frequencies are harmonic, at Γ and transverse, with each degenerate set given once. Stability away from Γ wasn't calculated.", "The static permittivity is for a cell that keeps its shape, so it leaves out any part from a piezoelectric strain.", "The values leave out spin–orbit coupling."], "caution": "Some of these results are doubtful; see the notes after them.", "structure": {"cell": {"a": 5.509, "b": 5.508, "c": 11.087}, "sites": [["Be", "4c", 0, 0.25, 0.1321], ["Sn", "4c", 0, 0.25, 0.6268], ["As", "4b", 0.25, 0.443, 0], ["P", "4a", 0.2026, 0, 0.25]], "relaxed_in": "r²SCAN", "starting_structure": "a calculated one from the Open Quantum Materials Database"}, "values": {"static_permittivity": 12.5, "electronic_permittivity": 10.6, "ionic_permittivity": 1.89, "refractive_index": 3.26, "principal_refractive_indices": [3.187, 3.294, 3.304], "birefringence": 0.117, "reflectance_below_the_gap": 0.282, "electronic_polarisability_Å3_per_formula_unit": 15.3, "static_permittivity_tensor": [[12.5, 0, 0], [0, 12.6, 0], [0, 0, 12.4]], "electronic_permittivity_tensor": [[10.9, 0, 0], [0, 10.9, 0], [0, 0, 10.2]], "born_charges_e": [{"site": "Be", "mean": 1.19, "tensor": [[1.14, -0.42, 0], [0.4, 1.1, 0], [0, 0, 1.34]]}, {"site": "Sn", "mean": 2.39, "tensor": [[2.32, 0.47, 0], [-0.57, 2.35, 0], [0, 0, 2.49]]}, {"site": "As", "mean": -1.64, "tensor": [[-1.67, 0, 0.18], [0, -1.4, 0], [0.45, 0, -1.85]]}, {"site": "P", "mean": -1.94, "tensor": [[-1.79, 0, 0], [0, -2.06, 0.25], [0, 0.32, -1.98]]}], "infrared_active_frequencies_cm-1": [93, 95, 136, 145, 199, 217, 235, 238, 277, 295, 324, 332, 457, 460, 511, 523, 542], "permittivity_that_each_adds": [0.01, 0.01, 0.38, 0.13, 0.26, 0.08, 0.05, 0.11, 0.0, 0.09, 0.08, 0.07, 0.06, 0.0, 0.2, 0.13, 0.22], "other_optical_frequencies_cm-1": [123, 214, 320, 534], "highest_polar_longitudinal_frequency_cm-1": 560}, "ground_state": {"method": "r²SCAN", "program": "dft", "energy_above_hull_meV_per_atom": 8, "magnetic_order": "none"}, "notes_on_the_results": {"notes": ["The k-mesh may be coarse for the vibrations. It wasn't refined further, since a small error in their forces would change the static permittivity by under 4%.", "The least direct gap is only 1.18 eV in r²SCAN, whose gaps are usually too narrow, so the electronic permittivity and the figures that follow from it may be too large. In our tests r²SCAN's ε∞ was 7% above measurement in GaAs, but 29% in Cu₂O, whose band edge has d states.", "Of the 1.89 that the ions add to the mean permittivity, 0.38 comes from the vibration at 136 cm⁻¹ (kinetic energy 57% As and 27% Sn), 0.26 from that at 199 cm⁻¹ (67% P, 17% Be and 16% Sn) and 0.22 from that at 542 cm⁻¹ (81% Be and 15% P). The polar vibrations' mean frequency, weighted by what each adds and taken over inverse squares, is 209 cm⁻¹.", "The lowest optical vibration's kinetic energy is 69% Sn and 21% As, and the highest one's 81% Be and 15% P.", "The remaining notes are on the crystal's structure and ground state.", "At its size, the gap in r²SCAN is typically 20 to 40% too narrow, by our tests, and can be under half the real one."]}, "run_times": {"this_property": ["r²SCAN DFPT Γ-point phonons, permittivity and Born charges with their ground state (8 atoms, 128 k-points, 432-point k-mesh for the density and further k-points of its own for the field's response): 3.2 min on 16 vCPUs (AMD EPYC)."]}}